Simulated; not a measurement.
{"formula": "ScAl", "space_group": "Pm-3m", "property": "relaxed structure and ground state", "method": {"name": "PBE+D3", "program": "dft", "in_general": "The crystal is relaxed with density functional theory in a plane-wave PAW code, using PBE+D3, with spin. That is PBE, a GGA functional, with the D3(BJ) correction for dispersion forces. DFT starts from a learned potential's guess (PET-MAD or PET-OMat) where that lies near the starting structure, and from the starting structure too where the guess goes far. A few collinear magnetic orders are tried wherever a moment survives, and the relaxation keeps the starting symmetry unless such an order lowers it. All this is at 0 K, for perfectly ordered crystals, without zero-point energy, spin–orbit coupling or a Hubbard U."}, "values": {"volume_Å3_per_atom": 18.47, "density_g_per_cm3": 3.23, "formation_energy_eV_per_atom": -0.473, "band_gap_eV": 0.0, "magnetic_order": "none"}, "structure": {"cell": {"a": 3.331}, "sites": [["Sc", "1a", 0, 0, 0], ["Al", "1b", 0.5, 0.5, 0.5]], "relaxed_in": "PBE+D3", "starting_structure": "a calculated one from the Materials Project", "before_relaxation": {"space_group": "Pm-3m", "cell": {"a": 3.37}, "sites": [["Sc", "1a", 0, 0, 0], ["Al", "1b", 0.5, 0.5, 0.5]]}}, "notes_on_the_results": {"notes": ["Relaxed ScAl: space group Pm-3m, 2 atoms in the primitive cell, 18.47 Å³ per atom, 3.23 g/cm³", "Neighbours: Sc has 8 Al at 2.88 Å and 6 Sc at 3.33 Å. Al has 8 Sc at 2.88 Å [cube]. The shortest Al–Al distance is 3.33 Å.", "Formation energy: −0.473 eV per atom, from hcp Sc (space group P6_3/mmc) and fcc Al (space group Fm-3m).", "Magnetism: no moments. No lower state came from starting with parallel spins.", "Band gap (PBE+D3): none, so it is a metal. The density of states at the Fermi level, averaged over about 0.1 eV, is 0.37 per eV per atom."]}, "run_times": {"this_calculation": ["PBE+D3 single point, 4 runs (2 atoms): from 3 s (256 k-points, spin-polarised) to 3 s (1,458 k-points, spin-polarised, light settings) on 4 vCPUs (AMD EPYC), summing to 12 s.", "PBE+D3 relaxation, 2 runs (2 atoms): 4 s (2,916 k-points, 5 steps) and 6 s (5,488 k-points, 4 steps) on 4 vCPUs (AMD EPYC).", "PBE+D3 single point with band energies (2 atoms, 1,372 k-points, bands at 204 k-points): 3 s on 4 vCPUs (AMD EPYC).", "s-dftd3, D3 dispersion energies at several volumes (2 atoms): 1 s on 4 vCPUs (AMD EPYC).", "Together these used 1.7 vCPU-minutes."]}}